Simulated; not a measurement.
{"formula": "FeGa3", "space_group": "P4_2/mnm", "property": "the band gap as a Kohn–Sham gap plus an explicit derivative discontinuity", "method": {"name": "the GLLB-SC potential, starting from the crystal as relaxed in r²SCAN", "program": "GPAW 26.7.0", "run_in": "GLLB-SC", "in_general": "Kuisma and colleagues' potential (2010) models exact exchange, and jumps when an electron is added. It runs self-consistently on the ground state's structure, in any antiferromagnetic order, without spin–orbit coupling. Against measured gaps (Tran and Blaha's list, 2017), at measured cells, ours err by 0.35 eV without bias for 29 common s–p semiconductors. They average 0.8 eV too high for 19 wide-gap insulators, and 0.9 too low for four copper(I) compounds. GPAW gives the levels and the discontinuity, and our own scripts find the band edges. Any check in JDFTx uses pseudopotentials from an atomic solver of our own, since it can't read GPAW's files."}, "structure": {"cell": {"a": 6.185, "c": 6.495}, "sites": [["Fe", "4f", 0.157, 0.157, 0], ["Ga", "4c", 0, 0.5, 0], ["Ga", "8j", 0.3447, 0.3447, 0.2637]], "relaxed_in": "r²SCAN", "starting_structure": "a measured one from the Crystallography Open Database"}, "values": {"band_gap_in_GLLB-SC_in_eV": 0.8, "excess_of_the_least_direct_gap_over_the_band_gap_in_GLLB-SC_in_eV": 0.37}, "notes_on_the_results": {"notes": ["Band gap in GLLB-SC, by GPAW, on the structure that r²SCAN gave: 0.80 eV, indirect, from a point near k = (0.5, 0.44, 0.5) to a point near k = (0, 0, 0.39). The least direct gap is 1.16 eV, at a point near k = (0.25, 0.25, 0.25). Here k is in the reciprocal axes of the conventional cell.", "The Kohn–Sham levels lie 0.56 eV apart, and the derivative discontinuity raises the empty ones by 0.24 eV.", "Band gap in r²SCAN itself, by our DFT code in the ground state: 0.61 eV, indirect, from A to a point near k = (0, 0, 0.39)."]}, "run_times": {"this_calculation": ["GPAW, GLLB-SC ground state and band-edge search (16 atoms, 5×5×5 k-mesh): 4.3 min on 16 vCPUs (AMD EPYC)."]}}